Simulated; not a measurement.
{"formula": "CoNb2Se4S2", "space_group": "C2/m", "property": "one free layer's structure and bands, and the energy to peel it off the crystal", "method": {"name": "r²SCAN+rVV10", "program": "dft", "known_error": "Layers with moments or a Hubbard U are all but untested against measurement, and in our tests of r²SCAN+rVV10 on others its exfoliation energies lay within the wide scatter of measurements for three crystals and 35% under the one measurement for a fourth, and of gapless layers only graphene has been compared, whose work function it put 0.3 eV too low."}, "notes": ["The layer's values leave out spin–orbit coupling.", "The free layer keeps the order of spins that it has within the crystal, though the crystal as a whole is antiferromagnetic, and no other was tried.", "r²SCAN can give a metal moments that the real one lacks, so the layer's may be false, and so may the bands that it has with them.", "The shortest contact between the crystal's layers is S–S.", "The layer was relaxed with about 14 Å of vacuum between its images, keeping its symmetry, and wasn't tested for distortions or unstable vibrations. Its cell is converged to about 0.3% by its stress, with any steps made between relaxations in fixed cells.", "The space group and the ground state are the bulk crystal's, as are the sizes of the errors in the later notes, though their warnings about the method hold for the layer too.", "The remaining notes are on the crystal's structure and ground state.", "Without a U, r²SCAN+rVV10 can turn an insulating sulfide or selenide with moments into a metal, as r²SCAN did GaV₄S₈ in our tests, though most such metals had no gap in HSE06 either.", "r²SCAN+rVV10 can give a metal moments that are too large, or that the real one lacks, and can choose the wrong order."], "caution": "The crystal's structure or ground state is in some doubt; see the notes after the results.", "structure": {"free_layer": {"layer_group_in_its_standard_setting": "c2/m11", "cell": {"a": 3.336, "b": 9.307, "gamma": 100.32}, "columns": ["element", "x", "y", "height_Å", "moment_within_its_sphere_μB"], "atoms": [["Co", 0.0, 0.0, 0.0, 1.17], ["Nb", 0.355, 0.7099, -0.406, -0.16], ["Nb", 0.645, 0.2901, 0.406, -0.16], ["Se", 0.0999, 0.1999, -1.441, 0.0], ["Se", 0.7571, 0.5142, -1.391, 0.02], ["Se", 0.2429, 0.4858, 1.391, 0.02], ["Se", 0.9001, 0.8001, 1.441, 0.0], ["S", 0.925, 0.85, -1.703, 0.01], ["S", 0.075, 0.15, 1.703, 0.01]], "relaxed_in": "r²SCAN+rVV10"}, "bulk_crystal": {"cell": {"a": 12.403, "b": 3.331, "c": 10.046, "beta": 116.2}, "sites": [["Co", "2a", 0, 0, 0], ["Nb", "4i", 0.327, 0, 0.7187], ["Se", "4i", 0.0042, 0, 0.7701], ["Se", "4i", 0.3415, 0, 0.4557], ["S", "4i", 0.1964, 0, 0.1145]], "relaxed_in": "r²SCAN+rVV10", "starting_structure": "a calculated one from the Open Quantum Materials Database"}}, "values": {"exfoliation_energy_meV_per_Å2": 22.9, "exfoliation_energy_meV_per_atom": 78, "layer_band_gap_eV": 0.0, "layer_states_at_fermi_level_per_eV_per_atom": 0.12, "layer_work_function_eV": 5.62, "layer_magnetic_order": "ferromagnetic", "layer_net_moment_μB_per_formula_unit": 0.68, "layer_thickness_between_outermost_nuclei_Å": 3.41, "layer_strain_when_freed_percent": {"least": -0.3, "greatest": 0.1}, "layer_spacing_in_the_crystal_Å": 6.09, "shortest_contact_between_layers_Å": 3.54}, "ground_state": {"method": "r²SCAN+rVV10", "program": "dft", "energy_above_hull_meV_per_atom": 76, "magnetic_order": "antiferromagnetic", "kind_of_order_is_decided_in_this_method": false}, "notes_on_the_results": {"notes": ["The remaining notes are on the crystal's structure and ground state.", "The magnetic order is undecided, since the lowest states are too close to rank with confidence."]}, "run_times": {"this_property": ["r²SCAN+rVV10 single point, 12 runs (spin-polarised): from 12 s (9 atoms, 102 k-points, cell with vacuum) to 2.7 min (18 atoms, 612 k-points) on 16 vCPUs (AMD EPYC), summing to 22 min.", "r²SCAN+rVV10 relaxation in a fixed cell, 4 runs (9 atoms, 102 k-points, spin-polarised, cell with vacuum): from 20 s (5 steps) to 23 s (4 steps) on 16 vCPUs (AMD EPYC), summing to 83 s.", "r²SCAN+rVV10 single point with band energies (9 atoms, 102 k-points, bands at 114 k-points, spin-polarised, cell with vacuum): 18 s on 16 vCPUs (AMD EPYC).", "Together these used 6.4 vCPU-hours."]}}